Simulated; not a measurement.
{"formula": "Cs3NaNp2S6", "space_group": "C2/m", "property": "effective masses", "method": {"name": "r²SCAN+rVV10 without spin–orbit coupling or phonons, as the bare bands' conductivity masses, averaged over each edge's carriers at 300 K", "program": "The DFT code and BoltzTraP2 26.3.1"}, "notes": ["A carrier's mass is the harmonic mean over directions.", "The distance to the next band is the least at one k-point, among the states within 0.1 eV of the edge.", "Spin–orbit coupling splits a degenerate valence top, and can make the holes' density-of-states mass lighter.", "The moments are held in their order, which a real crystal may have lost at 300 K. Another order, even of nearly the same energy, can halve or double a heavy mass.", "Values are capped at 50 mₑ. A heavier mass is only rough, and the interpolation's noise can make it far too light.", "In reality an actinide's 5f bands are much changed by spin–orbit coupling and by correlation, which are left out, so the figures for any edge that is made of them are only a rough guide.", "The remaining notes are on the crystal's structure and ground state.", "A partly filled 5f shell has several states in r²SCAN, and a calculation can end in one that is up to 0.1 eV per atom above the lowest, with another gap and another ranking of the magnetic orders.", "The ground state's moments on neptunium are the spins alone, without the orbital moments that spin–orbit coupling brings. The real moments on neptunium, and their order, may be quite different, or they may vanish.", "r²SCAN puts the filled 5f levels of neptunium too high and the empty ones too low, so the real gap may be much wider than r²SCAN's.", "With spin–orbit coupling a gap in r²SCAN+rVV10 is usually too narrow, so it needn't be nearer the real one than the gap without.", "r²SCAN+rVV10 can choose the wrong magnetic order, or give one to a crystal that really has none."], "caution": "Some of these results are doubtful; see the notes after them.", "structure": {"cell": {"a": 7.141, "b": 12.386, "c": 8.32, "beta": 106.41}, "sites": [["Cs", "2a", 0, 0, 0], ["Cs", "4g", 0, 0.3445, 0], ["Na", "2d", 0, 0.5, 0.5], ["Np", "4h", 0, 0.1674, 0.5], ["S", "4i", 0.2015, 0, 0.6792], ["S", "8j", 0.2426, 0.3191, 0.6863]], "relaxed_in": "r²SCAN+rVV10", "starting_structure": "a calculated one from the Alexandria database"}, "values": {"electron_mass_mₑ": 14, "electron_masses_by_direction_mₑ": {"along a": 4.9, "along b": "over 50", "normal to the ab plane": "over 50"}, "electron_density_of_states_mass_mₑ": 12, "effective_density_of_conduction_states_at_300_K_per_cm3": 1e+21, "distance_to_the_next_conduction_band_of_its_spin_eV": 0.03, "hole_mass_mₑ": 10, "hole_masses_by_direction_mₑ": {"at 9° from the normal to the bc plane": 4.4, "at 9° from c": 14, "along b": "over 50"}, "hole_density_of_states_mass_mₑ": 11, "effective_density_of_valence_states_at_300_K_per_cm3": 9.2e+20, "distance_to_the_next_valence_band_of_its_spin_eV": 0.0}, "ground_state": {"method": "r²SCAN+rVV10", "program": "dft", "energy_above_hull_meV_per_atom": 0, "magnetic_order": "antiferromagnetic"}, "notes_on_the_results": {"notes": ["Electrons: 4.90 mₑ along a, 130 along b and 730 normal to the ab plane, with a harmonic mean of 14.1. Their density-of-states mass, with all bands and valleys, is 12.0 mₑ. At the edge's own wavevector, the next band of its spin lies 0.05 eV higher. Among the states within 0.1 eV of the edge, that vertical distance falls to about 0.03 eV.", "Holes: 4.44 mₑ at 9° from the normal to the bc plane, 14.4 at 9° from c and 160 along b, with a harmonic mean of 9.98. Their density-of-states mass, with all bands and valleys, is 11.0 mₑ. Two bands of one spin meet at the edge, to within 5 meV.", "HSE06 puts a band edge in another valley, so the masses may differ from these.", "The gap of these bands, 1.16 eV, is well under HSE06's, 2.56, so their edges may be other states than the real ones, or have other shapes.", "The magnetic cell is twice as large as the crystal's primitive cell. That folds the bands, so the next band can be the same one, brought from another wavevector."], "on_the_method": {"known_error": "We have no test on magnets or on bands as narrow as its electrons' and holes', whose masses depend strongly on the functional, and whose real carriers often hop as small polarons."}}, "run_times": {"this_property": ["r²SCAN+rVV10 single point with band energies, 5 runs (24 atoms, 60 k-points, spin-polarised): from 64 s (bands at 1 k-point) to 9.8 min (bands at 320 k-points) on 16 vCPUs, summing to 17 min.", "BoltzTraP2, band interpolation and Boltzmann transport (24 atoms, 24 bands, 156 irreducible k-points): 5 s on 4 vCPUs (Intel Xeon).", "Together these used 4.7 vCPU-hours."]}}